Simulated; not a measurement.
{"formula": "TlCu2TeCl8", "space_group": "P-1", "property": "band gap", "method": {"name": "HSE06, without phonons or spin–orbit coupling, but for the values that name the coupling", "program": "dft", "known_error": "In our tests on 44 magnetic insulators of 3d metals, HSE06 missed the measured gap, mostly an edge of absorption, by 0.7 eV on average, and was usually too wide."}, "notes": ["The least direct gap is taken within one spin.", "HSE06's band edges were sought on its k-mesh, at points where the ground state's bands lie at or near their edges, and where its own levels pointed to a narrower gap. So a place that symmetry doesn't fix is usually taken from those bands, and is only rough.", "That is with the moments along c, and is only an estimate, since a magnet's band edges may be other states in the two methods.", "Coordinates of k are in the reciprocal axes of the conventional cell.", "The remaining notes are on the crystal's structure and ground state.", "r²SCAN binds monovalent Cu in halides too weakly against divalent Cu and the metal, by 0.3 to 0.5 eV for each Cu atom in our tests against measurement. So it makes the real CuCl, CuBr and CuI unstable, and halides with less Cu too stable.", "r²SCAN+rVV10 can choose the wrong magnetic order, or give one to a crystal that really has none."], "caution": "The crystal's structure or ground state is in some doubt; see the notes after the results.", "values": {"band_gap_eV": 0.71, "gap_type": "indirect", "valence_top_at": "zone-boundary point k = (0, 0.5, 0.5)", "conduction_bottom_at": "zone-boundary point k = (0.5, −0.5, 0)", "least_direct_gap_eV": 0.76, "least_direct_gap_at": "near k = (0.5, −0.38, 0.13)", "band_gap_with_spin_orbit_eV": 0.71, "sizes_of_the_largest_moments_within_atomic_spheres_μB": {"Cu": 0.34, "Cl": 0.11}}, "structure": {"cell": {"a": 6.531, "b": 6.273, "c": 7.518, "alpha": 79.66, "beta": 92.6, "gamma": 99.76}, "sites": [["Tl", "1a", 0, 0, 0], ["Cu", "2i", 0.4198, 0.8499, 0.175], ["Te", "1g", 0, 0.5, 0.5], ["Cl", "2i", 0.1352, 0.4196, 0.2151], ["Cl", "2i", 0.248, 0.8734, 0.4246], ["Cl", "2i", 0.2883, 0.3261, 0.6886], ["Cl", "2i", 0.4242, 0.7905, 0.8949]], "relaxed_in": "r²SCAN+rVV10", "starting_structure": "a calculated one from the Alexandria database"}, "ground_state": {"method": "r²SCAN+rVV10", "program": "dft", "energy_above_hull_meV_per_atom": 63, "band_gap_eV": 0.2, "band_gap_with_spin_orbit_eV": 0.2, "magnetic_order": "ferromagnetic", "kind_of_order_is_decided_in_this_method": false}, "notes_on_the_results": {"notes": ["Both edges belong to the minority spin.", "Spin–orbit coupling doesn't change the gap in r²SCAN+rVV10 on this structure, and so is taken not to change HSE06's.", "The coupling changes the ground state's gap by at most a third, and on average narrows its direct gaps by under a third of the least one, so the bands are taken not to be inverted by it.", "The remaining notes are on the crystal's structure and ground state.", "The crystal's strongest bonds, judged by their lengths, formed layers before its relaxation, and now form a three-dimensional network.", "The magnetic order is undecided, since the lowest states are too close to rank with confidence."]}, "run_times": {"this_property": ["HSE06 single point with band energies, 3 runs (12 atoms, 30 k-points, spin-polarised): from 69 s (bands at 8 k-points) to 2.0 min (bands at 14 k-points) on 16 vCPUs (Intel Xeon), summing to 4.6 min.", "PBEsol+U single point, 2 runs (12 atoms, 12 k-points, spin-polarised): 13 s each on 4 vCPUs (Intel Xeon).", "PBEsol+U search for the lowest filling of the orbitals (12 atoms, 12 k-points, spin-polarised, light settings): 15 s on 4 vCPUs (Intel Xeon).", "Together these used 77 vCPU-minutes."]}}